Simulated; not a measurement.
{"formula": "C4H6Cl2CuN2O2", "space_group": "Pc", "property": "band gap", "method": {"name": "HSE06, without phonons or spin–orbit coupling", "program": "dft", "known_error": "In our tests on nine magnetic oxides of copper, HSE06's gap was always wider than the measured one, by 1.4 eV on average."}, "notes": ["The least direct gap is taken within one spin.", "Excitations within a partly filled d shell can absorb light far below this gap.", "Coordinates of k are in the reciprocal axes of the conventional cell.", "The remaining notes are on the crystal's structure and ground state.", "r²SCAN binds monovalent Cu in oxides too weakly against divalent Cu and the metal, by about 0.1 eV for each Cu atom in our test against measurement. So it makes Cu₂O unstable against CuO and Cu, though the real one is stable. r²SCAN binds monovalent Cu in halides too weakly against divalent Cu and the metal, by 0.3 to 0.5 eV for each Cu atom in our tests against measurement. So it makes the real CuCl, CuBr and CuI unstable, and halides with less Cu too stable.", "r²SCAN+rVV10 can choose the wrong magnetic order, or give one to a crystal that really has none."], "caution": "The crystal's structure or ground state is in some doubt; see the notes after the results.", "values": {"band_gap_eV": 3.38, "gap_type": "between opposite spins", "valence_top_at": "zone-boundary point k = (0, 0.5, 0)", "conduction_bottom_at": "zone-boundary point k = (0.5, 0.5, 0)", "least_direct_gap_eV": 3.54, "least_direct_gap_at": "Γ", "sizes_of_the_largest_moments_within_atomic_spheres_μB": {"Cu": 0.69}}, "structure": {"cell": {"a": 9.477, "b": 3.724, "c": 11.87, "beta": 121.13}, "sites": [["Cu", "2a", -0.0005, 0.1833, 0.0009], ["C", "2a", 0.2884, -0.0047, 0.9818], ["C", "2a", 0.3541, 0.291, 0.177], ["C", "2a", 0.4528, 0.0748, 0.5255], ["C", "2a", 0.5674, 0.0373, 0.1502], ["O", "2a", 0.0579, 0.1205, 0.656], ["O", "2a", 0.3185, 0.4707, 0.2466], ["N", "2a", 0.2394, 0.1606, 0.0554], ["N", "2a", 0.5173, 0.2159, 0.2211], ["H", "2a", 0.1504, 0.2957, 0.6888], ["H", "2a", 0.1914, 0.0892, 0.3848], ["H", "2a", 0.4884, 0.2157, 0.4646], ["H", "2a", 0.6031, 0.3137, 0.3126], ["H", "2a", 0.6988, -0.0064, 0.1965], ["H", "2a", 0.9662, 0.2364, 0.6563], ["Cl", "2a", 0.7527, 0.2724, 0.9811], ["Cl", "2a", 0.9365, 0.4481, 0.3325]], "relaxed_in": "r²SCAN+rVV10", "starting_structure": "a measured one from the Crystallography Open Database"}, "ground_state": {"method": "r²SCAN+rVV10", "program": "dft", "energy_above_hull_meV_per_atom": 159, "band_gap_eV": 1.52, "magnetic_order": "ferromagnetic", "kind_of_order_is_decided_in_this_method": false}, "notes_on_the_results": {"notes": ["The valence top is in the majority spin, and the conduction bottom in the other.", "The remaining notes are on the crystal's structure and ground state.", "The magnetic order is undecided, since the lowest states are too close to rank with confidence.", "The gap depends on the order: in r²SCAN+rVV10 and on the same k-points, another state, with opposed spins and no net moment, has a gap that is 0.05 eV wider."]}, "run_times": {"this_property": ["HSE06 single point with band energies (34 atoms, 30 k-points, bands at 7 k-points, spin-polarised): 1.8 min on 16 vCPUs (Intel Xeon)."]}}